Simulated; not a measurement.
{"formula": "CuI", "space_group": "F-43m", "property": "the electronic and static permittivities, Born charges and optical vibrations at Γ", "method": {"name": "the dielectric response, starting from the crystal as relaxed in B3LYP", "program": "our DFT code", "run_in": "B3LYP", "as_run": ["Our DFT code calculated the response to a field and the vibrations at Γ by perturbation theory in B3LYP, for the relaxed crystal."], "by_quantity": ["birefringence: B3LYP, of the electrons alone, at long wavelengths; in size", "refractive index: B3LYP, of the electrons alone, at long wavelengths"], "in_general": "Perturbation theory gives the electronic permittivity and, except in most magnets, the Born charges. Where it can't take the ground state's functional, another stands in. Harmonic vibrations give the ions' part. Against measurements, r²SCAN's electronic permittivity was typically 5% off (HSE06's 2%), at worst 31% high or 66% low, and the top frequency 3%. Across 120 crystals, r²SCAN's static permittivity was typically 4% off below 20, and 21% above. Our DFT code gives the electrons' response and force constants. A repeat uses VASP. Our own scripts take slopes where runs give only forces or Berry phases, impose symmetry and sum rules, find the modes, and apply Gonze and Lee's formulas."}, "notes": ["Our DFT code calculated the response to a field and the vibrations at Γ by perturbation theory in B3LYP, for the relaxed crystal."], "values": {"electronic_permittivity": 4.8, "static_permittivity": 7.4, "refractive_index": 2.192, "birefringence": 0, "lowest_optical_vibration_at_Γ_in_cm⁻¹": 103, "highest_vibration_at_Γ_without_the_longitudinal_shift_in_cm⁻¹": 103, "highest_vibration_at_Γ_with_the_longitudinal_shift_in_cm⁻¹": 128}, "structure": {"cell": {"a": 6.223}, "sites": [["Cu", "4a", 0, 0, 0], ["I", "4c", 0.25, 0.25, 0.25]], "relaxed_in": "B3LYP", "starting_structure": "a measured one from the Crystallography Open Database"}, "notes_on_the_results": {"notes": ["Electronic permittivity ε∞, with the ions held: 4.80. Well below the gap and above the vibrations, the mean gives a refractive index of 2.192.", "Born charges in e, as means over directions: Cu +1.20, I −1.20.", "Static permittivity, with the ions free and the cell held: 7.44. The ions' part comes from the vibration at 103 cm⁻¹, whose kinetic energy is 67% Cu and 33% I.", "Optical vibrations at Γ, without the longitudinal shift, in cm⁻¹: 103* (×3). Those marked * are infrared-active. With the field that a long polar wave brings, the highest frequency in any direction is 128 cm⁻¹."]}, "run_times": {"this_calculation": ["Our DFT code, B3LYP DFPT Γ-point phonons with their ground state (2 atoms, 7×7×7 k-mesh): 82 s on 16 vCPUs (Intel Xeon).", "Our DFT code, B3LYP single point (2 atoms, 5×5×5 k-mesh): 23 s on 16 vCPUs (Intel Xeon).", "Our DFT code, B3LYP DFPT permittivity and Born charges with their ground state, 2 runs (2 atoms): 18 s (5×5×5 k-mesh) and 2.1 min (8×8×8 k-mesh) on 16 vCPUs (Intel Xeon).", "Together these used 66 vCPU-minutes."]}}